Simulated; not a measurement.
{"formula": "C13H16N2O4", "space_group": "P-1", "property": "effective masses", "method": {"name": "r²SCAN+rVV10 without spin–orbit coupling or phonons, as the bare bands' conductivity masses, averaged over each edge's carriers at 300 K", "program": "The DFT code and BoltzTraP2 26.3.1", "known_error": "We have no test on crystals of molecules, whose masses depend strongly on the functional, and whose real carriers often hop as small polarons."}, "notes": ["A carrier's mass is the harmonic mean over directions.", "The distance to the next band is the least at one k-point, among the states within 0.1 eV of the edge.", "Values are capped at 50 mₑ. A heavier mass is only rough, and the interpolation's noise can make it far too light.", "Coordinates of k are in the reciprocal axes of the conventional cell."], "caution": "The crystal's structure or ground state is in some doubt; see the notes after the results.", "values": {"electron_mass_mₑ": 2.2, "electron_masses_by_direction_mₑ": {"at 15° from [1−10]": 0.78, "along [110]": 9.2, "normal to the ab plane": "over 50"}, "electron_density_of_states_mass_mₑ": 6.3, "effective_density_of_conduction_states_at_300_K_per_cm3": 4e+20, "conduction_bottom_at": "near k = (−0.11, 0.33, 0.13)", "distance_to_the_next_conduction_band_eV": 0.01, "hole_mass_mₑ": 1.2, "hole_masses_by_direction_mₑ": {"at 17° from [1−10]": 0.52, "at 3° from [110]": 2.0, "normal to the ab plane": "over 50"}, "hole_density_of_states_mass_mₑ": 2.7, "effective_density_of_valence_states_at_300_K_per_cm3": 1.1e+20, "valence_top_at": "zone-boundary point k = (0, 0.5, 0.5)", "distance_to_the_next_valence_band_eV": 0.0}, "structure": {"cell": {"a": 5.623, "b": 7.129, "c": 16.394, "alpha": 80.56, "beta": 91.27, "gamma": 74.48}, "sites": [["C", "2i", 0.0102, 0.3086, 0.4079], ["C", "2i", 0.027, 0.4213, 0.2653], ["C", "2i", 0.0425, 0.8908, 0.8909], ["C", "2i", 0.0932, 0.8895, 0.2686], ["C", "2i", 0.0909, 0.5385, 0.1125], ["C", "2i", 0.1421, 0.9799, 0.7487], ["C", "2i", 0.1677, 0.329, 0.9024], ["C", "2i", 0.1823, 0.1726, 0.4776], ["C", "2i", 0.1893, 0.9759, 0.1277], ["C", "2i", 0.1822, 0.4161, 0.1938], ["C", "2i", 0.207, 0.87, 0.828], ["C", "2i", 0.2617, 0.8656, 0.207], ["C", "2i", 0.3872, 0.6687, 0.3712], ["H", "2i", 0.055, 0.5396, 0.5805], ["H", "2i", 0.0982, 0.802, 0.9521], ["H", "2i", 0.0906, 0.168, 0.5356], ["H", "2i", 0.152, 0.7424, 0.6045], ["H", "2i", 0.2027, 0.2275, 0.8583], ["H", "2i", 0.1927, 0.249, 0.9659], ["H", "2i", 0.2719, 0.9623, 0.7009], ["H", "2i", 0.242, 0.0232, 0.4638], ["H", "2i", 0.3017, 0.415, 0.8927], ["H", "2i", 0.3187, 0.9561, 0.0796], ["H", "2i", 0.3464, 0.2236, 0.4859], ["H", "2i", 0.3879, 0.6121, 0.4372], ["H", "2i", 0.4442, 0.7628, 0.2201], ["H", "2i", 0.4362, 0.5461, 0.3372], ["H", "2i", 0.4936, 0.6528, 0.9057], ["H", "2i", 0.5214, 0.7549, 0.3608], ["O", "2i", 0.1417, 0.7903, 0.3477], ["O", "2i", 0.1504, 0.31, 0.3355], ["O", "2i", 0.1893, 0.4852, 0.7373], ["O", "2i", 0.233, 0.5327, 0.0555], ["N", "2i", 0.4054, 0.292, 0.2098], ["N", "2i", 0.4399, 0.7346, 0.8472]], "relaxed_in": "r²SCAN+rVV10", "starting_structure": "a measured one from the Crystallography Open Database"}, "ground_state": {"method": "r²SCAN+rVV10", "program": "dft", "energy_above_hull_meV_per_atom": 232, "magnetic_order": "none"}, "notes_on_the_results": {"notes": ["The conduction band comes within 0.02 eV of its bottom at the zone-boundary point k = (0, 0.5, 0.5) too.", "Electrons, whose edge lies at a point near k = (−0.11, 0.33, 0.13): 0.78 mₑ at 15° from [1−10], 9.20 along [110] and 22000 normal to the ab plane, with a harmonic mean of 2.16. Their band comes within 0.02 eV of that edge at the zone-boundary point k = (0, 0.5, 0.5), where the gap counts as direct. Their density-of-states mass, with all bands and valleys, is 6.33 mₑ. At the edge's own wavevector, the next band lies 0.02 eV higher. Among the states within 0.1 eV of the edge, that vertical distance falls to about 0.01 eV.", "Holes, whose edge lies at the zone-boundary point k = (0, 0.5, 0.5): 0.52 mₑ at 17° from [1−10], 2.02 at 3° from [110] and 380 normal to the ab plane, with a harmonic mean of 1.23. Their density-of-states mass, with all bands and valleys, is 2.68 mₑ. At the edge's own wavevector, the next band lies 0.01 eV lower. Among the states within 0.1 eV of the edge, that vertical distance falls to zero.", "The remaining notes are on the crystal's structure and ground state.", "Its volume ends 9% smaller than in the measured structure from which it began. The calculation leaves out thermal and zero-point expansion.", "In our tests on crystals of molecules, so narrow a gap in r²SCAN+rVV10 was typically 25 to 40% narrower than HSE06's, which may itself be too narrow."]}, "run_times": {"this_property": ["r²SCAN+rVV10 single point with band energies, 6 runs (70 atoms, 18 k-points): from 10 s (bands at 50 k-points) to 73 s (bands at 320 k-points) on 16 vCPUs, summing to 4.1 min.", "BoltzTraP2, band interpolation and Boltzmann transport (70 atoms, 4 bands, 540 irreducible k-points): 4 s on 4 vCPUs (Intel Xeon).", "Together these used 66 vCPU-minutes."]}}